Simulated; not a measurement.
{"formula": "La6O8Se", "space_group": "R-3", "property": "band gap", "method": {"name": "HSE06, without phonons or spin–orbit coupling, but for the values that name the coupling", "program": "dft", "known_error": "In our tests on crystals other than halides to which it gave 4 to 6 eV, HSE06 missed 14 measured band gaps by 0.4 eV on average, nearly always too narrow, and 28 edges of absorption by as much, either way."}, "notes": ["HSE06's band edges were sought on its k-mesh, at points where the ground state's bands lie at or near their edges, and where its own levels pointed to a narrower gap. So a place that symmetry doesn't fix is usually taken from those bands, and is only rough.", "Coordinates of k are in the reciprocal axes of the conventional cell."], "values": {"band_gap_eV": 4.48, "gap_type": "indirect", "valence_top_at": "zone-boundary point k = (0, 0.5, 1)", "conduction_bottom_at": "near k = (0, 0, 0.98)", "least_direct_gap_eV": 4.69, "least_direct_gap_at": "near k = (0, 0, 0.98)", "band_gap_with_spin_orbit_eV": 4.47}, "structure": {"cell": {"a": 6.942, "c": 19.71}, "sites": [["La", "18f", 0.0095, 0.3195, 0.2445], ["O", "6c", 0, 0, 0.3167], ["O", "18f", 0.0057, 0.3471, 0.7885], ["Se", "3a", 0, 0, 0]], "relaxed_in": "r²SCAN", "starting_structure": "a calculated one from the Alexandria database"}, "ground_state": {"method": "r²SCAN", "program": "dft", "energy_above_hull_meV_per_atom": 78, "band_gap_eV": 3.66, "magnetic_order": "none"}, "notes_on_the_results": {"notes": ["The gap with spin–orbit coupling is HSE06's, less the 0.01 eV that the coupling takes from the gap in r²SCAN on this structure."]}, "run_times": {"this_property": ["HSE06 single point with band energies (15 atoms, 25 k-points, bands at 4 k-points): 21 s on 16 vCPUs (AMD EPYC).", "r²SCAN+SOC single point with band energies (15 atoms, 50 k-points, with a search for the band edges over many further k-points): 16 s on 16 vCPUs (AMD EPYC).", "Together these used 9.9 vCPU-minutes.", "Of these, the runs added for a study of the band edges with spin–orbit coupling (methods run: r²SCAN+SOC) used 4.3 vCPU-minutes.", "A calculation may also rest on runs that weren't added for it."]}}